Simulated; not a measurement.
{"property": "core-level binding energies and their shifts (XPS)", "surface": "hydroxylated α-Al₂O₃(0001), with 15.3 bridging OH per nm²", "species": "What this step leaves on the surface.", "step": "Later ligand exchange, on hydroxylated α-Al₂O₃(0001), with 15.3 bridging OH per nm²: first AlMe₃ monomer binds at O–H and loses Me as CH₄; and in this step the grafted group loses Me as CH₄ to another O–H", "equation": "O–H* + O–AlMe₂* → (O)₂AlMe* + CH₄", "notation": "A star marks what is bound to the surface. The atoms before a grafted atom count the surface's hydrogens that its ligands have taken, and it may be bonded to more. Me is methyl.", "molecules": ["AlMe₃, trimethylaluminium (TMA)", "CH₄, methane"], "structure_from": "r²SCAN+rVV10 in our DFT code relaxed it, after a search with a learned potential. In that functional the step's energy is -1.61 eV, where a negative one is downhill. That doesn't show that the step occurs, and the product may have lower forms.", "series": ["Core levels after a step on several surfaces: first AlMe₃ monomer binds at X–H and loses Me as CH₄; and in this step the grafted group loses Me as CH₄ to another X–H, changing the surface", "Core levels after a step on hydroxylated α-Al₂O₃(0001), with 15.3 bridging OH per nm²: first MMe₃ binds at O–H and loses Me as CH₄; and in this step the grafted group loses Me as CH₄ to another O–H, changing the central atom M", "Core levels after a step on hydroxylated α-Al₂O₃(0001), with 15.3 bridging OH per nm²: first AlL₃ binds at O–H and loses L as HL; and in this step the grafted group loses L as HL to another O–H, changing the ligand L", "Core levels after a step on hydroxylated α-Al₂O₃(0001), with 15.3 bridging OH per nm²: first a precursor of Al binds at O–H and loses Me as CH₄; and in this step the grafted group loses Me as CH₄ to another O–H, changing the rest of the precursor", "Core levels after a step on hydroxylated α-Al₂O₃(0001), with 15.3 bridging OH per nm²: AlMe₃ monomer loses one Me after another, the first as it arrives from the gas, changing the number of ligands already lost"], "slab": "The slab was cut from the bulk crystal, with 4 Al–O₃–Al layers, of which the lowest is held. Each outer Al was replaced by three H. Its back is bare and relaxed. Here its cell has 50 Al, 84 O, 22 H and C in all, on 1.37 nm², which makes 0.73 of the added species per nm².", "definition": "A binding energy is the energy that takes one electron out of that atom's core shell, with the other electrons relaxed and the nuclei held, as in the main line of an X-ray photoelectron spectrum (XPS). It counts from the clean face's vacuum level, with the substrate's own lines held where they are on the clean face, as spectra are aligned in practice. A measured spectrum counts from the sample's Fermi level, and so lies several eV lower, so it's the distances between the lines here, the substrate's included, that compare with one. A shift is this line less the other, so that a positive one is a higher binding energy. Its initial-state part is the change in the depth of the shell's Kohn–Sham level without a hole, and its final-state part is the rest, which is negative where the hole is better screened. Satellites, multiplets and vibrations are left out.", "method": "Plane-wave PAW DFT in VASP 6.6.1, in r²SCAN, HSE06 and PBEsol, all on that one structure, with a cutoff of 450 eV, real-space projectors, Gaussian smearing of 0.05 eV, the Γ point, and the Coulomb kernel cut off across the vacuum. The PAW files are Al_GW, O, H and C. Each energy is the difference of two self-consistent total energies, with and without the hole (ΔSCF). The hole is spherical and has no spin, and the rest of the core is frozen. The runs have no spin. The electron leaves the slab. Our own classical correction turns the thin slab, with a hole in every cell, into a thick solid with one hole. It treats the hole as a charge in a layered dielectric (after Komsa and Pasquarello, Phys. Rev. Lett. 110, 095505, 2013), whose permittivity is the slab's own answer to a field in r²SCAN. With a hole the bands' fillings are held, with few or no empty bands, so VASP's warnings of too few bands and of their order are expected. The energy is minimised until a step gains under 3 meV, or for at most 16 steps (twice, if those still gain over 30), in PBEsol from the ground state's orbitals, and then in each other functional from the last one's. That aims at the state which grows out of the ground state, though where the hole pulls an empty level down, electrons can drift into it. Charges are Bader's, from critic2, and count the hole's own. They're only a rough guide to a shift, since a hole makes its atom's basin swell, and the border between two atoms of one element moves easily. So a species' gain of Bader electrons overstates what the hole draws from the slab, most of all where its atom is bonded to the surface. A bond here is a distance within about 0.4 Å of the sum of two covalent radii. For H that is 0.3 Å, so a line's fragment may be named without an H that bridges to the surface.", "scale": "The calculation gives only differences, so each functional is made to match one measured line of each element, which no shift depends on: Al 2p3/2 at 72.7 eV from the Fermi level in aluminium (as given by Preobrajenski et al., 2021), with HSE06 made to match r²SCAN on AlCl3 gas instead; C 1s at 290.84 eV in CH4 gas (as given by Wang and Chong, 2025); O 1s at 539.9 eV in H2O gas (as given by Ozaki et al., 2016). ", "known_errors": "Our lab check was on OH, water and small molecules on oxides, half of them on TiO₂. r²SCAN missed 14 measured shifts between two lines of one element in one sample by 0.30 eV on average, or 11% of their mean size (HSE06 by 0.31 eV and PBEsol by 0.29 eV), and by 1.1 at most, and had the right sign in 14 of the 14 of 0.2 eV or more. It missed 4 distances between lines of unlike elements by 0.34 eV on average, or 0.16% (HSE06 by 0.26 eV and PBEsol by 0.53 eV), and by 0.5 at most. That met our own marks. It had no case like this one, with such a species on this sort of substrate, so these values' errors may be larger. The scale of Al is set in a metallic crystal, and carries over to other materials less well. On such scales r²SCAN's binding energies of gases were off from measurements by -0.1 to +0.1 eV for Sn, -1.2 to -0.3 eV for Ti, -1.1 to -0.3 eV for Cr, +0.3 to +0.4 eV for Fe and +0.2 to +0.9 eV for Co (at most 0.3%), and no other element was tested. A distance between such a line and another element's has that error too, and shifts between like compounds should be surer. On the molecules by which we chose the PAW files, r²SCAN's shifts differed on average from those of all-electron PySCF, whose whole core relaxes, by 0.15 eV for Al (6%; 6 molecules; 0.09 eV in the final-state part alone), 0.05 eV for C (1%; 10 molecules; 0.03 eV in the final-state part alone) and 0.03 eV for O (2%; 8 molecules; 0.05 eV in the final-state part alone). In tests on a few insulators and semiconductors, a line moved by 0.03 eV on average and 0.16 at most with the holes twice as far apart, at the same coverage (21 holes, in PBEsol); by 0.03 eV on average and 0.10 at most with a thicker slab (9 holes, in PBEsol); by 0.01 eV on average and 0.08 at most with a finer k-mesh (15 holes, in PBEsol); by 0.03 eV on average and 0.13 at most with a cutoff of 600 eV and exact projectors (9 holes, in r²SCAN). Between our thin slabs of one compound, the distance of the substrate's own lines from each other varies by up to about 0.4 eV (0.7 in SrTiO₃). No shift of a surface species from a free molecule was checked against measurements, and such a one also has the error of the face's vacuum level. The lines are for this coverage, and include the field of the species in the other cells. In three PBEsol tests outside metals, a quarter of the coverage moved a line by 0.14 to 0.37 eV, or 14 to 27% of the species' change to the vacuum level. A line also depends on its structure: bonds 0.02 Å shorter moved one molecule's Hf 4f by 0.22 eV.", "substrate": {"about": "Its own lines are of a hole on one atom near the clean slab's middle, which is only 4 Å under its outermost atoms, moved by their initial-state shifts to the mean of that element's atoms there.", "binding_energy_eV": {"Al 2p3/2": {"r²SCAN": 77.52, "HSE06": 77.42, "PBEsol": 77.28}, "O 1s": {"r²SCAN": 534.24, "HSE06": 534.16, "PBEsol": 534.34}}, "standard_deviation_of_those_atoms'_levels_in_r²SCAN_eV": {"Al": 0.13, "O": 0.04}, "electronic_permittivity_in_the_slab's_middle_in_r²SCAN": 3.2, "change_of_the_vacuum_level_from_the_clean_face's_in_r²SCAN_eV": 0.41}, "lines": [{"line": "Al 2p3/2", "atom": "Al1", "which_is": "Al in CH3Al, bonded to C, and to 3 O of the surface", "atoms_like_it_with_itself": 1, "bond_lengths_ang": {"C": [1.96], "surface O": [1.73, 1.74, 1.88]}, "height_over_the_clean_face's_outermost_heavy_atom_ang": 0.7, "binding_energy_eV": {"r²SCAN": 77.25, "HSE06": 77.19, "PBEsol": 77.13}, "shifts": [{"from": "the substrate's own line", "eV": {"r²SCAN": -0.27, "HSE06": -0.23, "PBEsol": -0.15}, "initial-state_part_in_r²SCAN_eV": -0.61, "final-state_part_in_r²SCAN_eV": 0.34}, {"from": "free AlMe3's Al bonded to 3 C", "eV": {"r²SCAN": -2.09, "HSE06": -2.12, "PBEsol": -2.18}, "initial-state_part_in_r²SCAN_eV": -1.2, "final-state_part_in_r²SCAN_eV": -0.89}], "in_r²SCAN": {"bader_charge_without_and_with_the_hole_e": [2.43, 2.79], "species'_gain_of_bader_electrons_with_the_hole": 0.36, "correction_for_the_hole's_images_already_included_eV": 2.31}}, {"line": "C 1s", "atom": "C2", "which_is": "C in CH3Al, bonded to 3 H and Al", "atoms_like_it_with_itself": 1, "bond_lengths_ang": {"H": [1.1, 1.1, 1.1], "Al": [1.96]}, "height_over_the_clean_face's_outermost_heavy_atom_ang": 2.6, "binding_energy_eV": {"r²SCAN": 287.77, "HSE06": 287.81, "PBEsol": 287.86}, "shifts": [{"from": "free AlMe3's C bonded to 3 H and Al", "eV": {"r²SCAN": -1.68, "HSE06": -1.67, "PBEsol": -1.68}, "initial-state_part_in_r²SCAN_eV": -0.94, "final-state_part_in_r²SCAN_eV": -0.74}], "in_r²SCAN": {"bader_charge_without_and_with_the_hole_e": [-0.61, -1.33], "species'_gain_of_bader_electrons_with_the_hole": 0.11, "correction_for_the_hole's_images_already_included_eV": 2.56}}, {"line": "O 1s", "atom": "O3", "which_is": "surface O bonded to H and 2 Al, and to Al of the species", "atoms_like_it_with_itself": 1, "bond_lengths_ang": {"H": [0.97], "Al": [1.9, 2.13], "species Al": [1.88]}, "height_over_the_clean_face's_outermost_heavy_atom_ang": 0.1, "binding_energy_eV": {"r²SCAN": 537.23, "HSE06": 537.15, "PBEsol": 537.16}, "shifts": [{"from": "the substrate's own line", "eV": {"r²SCAN": 2.99, "HSE06": 2.99, "PBEsol": 2.82}, "initial-state_part_in_r²SCAN_eV": 2.2, "final-state_part_in_r²SCAN_eV": 0.79}], "in_r²SCAN": {"bader_charge_without_and_with_the_hole_e": [-1.51, -0.94], "correction_for_the_hole's_images_already_included_eV": 2.2}}, {"line": "O 1s", "atom": "O4", "which_is": "surface O bonded to 2 Al, and to Al of the species", "atoms_like_it_with_itself": 2, "bond_lengths_ang": {"Al": [1.78, 1.89], "species Al": [1.73]}, "height_over_the_clean_face's_outermost_heavy_atom_ang": -0.1, "binding_energy_eV": {"r²SCAN": 534.07, "HSE06": 533.98, "PBEsol": 534.17}, "shifts": [{"from": "the substrate's own line", "eV": {"r²SCAN": -0.17, "HSE06": -0.17, "PBEsol": -0.17}, "initial-state_part_in_r²SCAN_eV": -0.62, "final-state_part_in_r²SCAN_eV": 0.45}], "in_r²SCAN": {"bader_charge_without_and_with_the_hole_e": [-1.65, -0.93], "range_of_the_like_atoms'_initial-state_shifts_from_this_one_eV": [0.0, 0.17], "correction_for_the_hole's_images_already_included_eV": 2.19}}], "agreement_of_the_functionals": {"shifts_whose_sign_they_agree_on": 5, "shifts_whose_sign_they_disagree_on": 0, "their_mean_span": "0.08 eV, or 6% of the shifts' mean size"}, "clean_face's_top_atoms'_binding_energies_in_r²SCAN_eV": ["O bonded to H and 2 Al, 0.0 Å deep: 535.89", "Al bonded to 6 O, 0.9 Å deep: 77.47", "Al bonded to 6 O, 1.2 Å deep: 77.80", "O bonded to 4 Al, 2.2 Å deep: 534.48"], "structure": {"about": "In Å, with z along the outward normal. The atoms with lines are numbered, and the rest of the species and the slab's nearest atoms follow.", "cell_ang": [[12.576, 0.0, 0.0], [-6.288, 10.891, 0.0], [0.0, 0.0, 20.0]], "atoms": ["Al1 0.00 0.00 0.00", "C2 -0.04 0.18 1.95", "O3 -0.32 1.75 -0.61", "O4 1.50 -0.46 -0.73", "H 0.74 0.86 2.32", "H 0.13 -0.78 2.46", "H -1.00 0.55 2.35", "H -0.26 2.37 0.13", "O -1.31 -0.91 -0.70", "Al 2.65 0.62 -1.57", "Al 1.77 -1.93 -1.89", "Al -1.86 2.23 -1.62", "Al 0.94 2.75 -2.00", "H 0.88 -2.72 0.16", "O 2.95 -0.79 -2.85", "O 2.24 2.18 -0.71", "O 0.66 4.17 -0.70", "O 3.14 -2.49 -0.69", "O 0.60 -2.92 -0.73", "O -0.69 3.17 -2.82", "O 1.27 1.15 -2.86", "H -2.73 0.91 0.18", "H 1.15 3.88 0.07", "O -1.53 0.78 -2.83", "O 0.19 -1.51 -2.86", "O -2.98 1.11 -0.72", "H 3.85 -1.84 -0.61", "O -2.22 3.74 -0.68", "O 4.20 0.19 -0.75", "H -1.50 4.39 -0.67", "Al -0.95 -2.44 -1.58"]}, "run_times": ["the ground state of a slab in VASP, in PBEsol and then r²SCAN and then HSE06, with its answer to a field (157 atoms): 1,851 s on 16 vCPUs (AMD EPYC).", "a core hole of a slab in VASP, in PBEsol and then r²SCAN and then HSE06, 4 runs (157 atoms): 797 to 1,095 s each on 16 vCPUs (AMD EPYC)."]}